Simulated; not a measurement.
{"formula": "Y2Co2In", "space_group": "Immm", "property": "orbital make-up of the electronic states", "method": {"name": "r²SCAN, with Löwdin's projections of the states", "program": "our DFT code", "known_error": "In our tests on 61 crystals, our DFT code and VASP agreed within 0.05 eV on a centre and 1 point on a share nine times in ten, but another choice of orbitals often changes a share by 10 to 60% of itself, and typically moves a centre by 0.1 eV, or by 0.3 for an early metal's d and 0.7 for a metal's p."}, "notes": ["Our DFT code projects the states on free atoms' orbitals, made orthogonal by Löwdin's method, and our own script averages over energy, so counts and shares are approximate.", "A shell's centre is the mean energy of the middle 80% of its filled states, over all its element's atoms, and its marks are the means around their 10% and 90% points. Its count includes its share of the bonds, so a formally empty shell has one too.", "Energies are from the Fermi level, and states are counted down to −12 eV, or −17 for Y 4d, In 5s and In 5p. A shell may have gaps between its marks, so its centre is a mean and needn't be a level. Weight in a distant band can pull a mark far out, and the centre too.", "Densities of states are of both spins, and are converged to about 5%, except beside narrow peaks and in dips. Those at the Fermi level are averaged over about 0.1 eV, so beside a steep edge they take in its tail.", "The rest of the states lies in shells that aren't named, such as most elements' outer s, or in no orbital, as between the atoms. Most metals' empty p shells aren't projected on, so their neighbours' counts and shares take in part of that weight.", "The d shell of Y is wide enough to take in part of the neighbours' states, so its weight in the filled states and at the Fermi level can be too high.", "These states are calculated without spin–orbit coupling, which would split In 5p.", "The remaining notes are on the crystal's structure and ground state.", "r²SCAN puts the magnetic metals Cr, Fe and Co too low in energy beside many of their compounds, so one that has been made can seem unstable, most of all where that element is among its competing phases.", "r²SCAN can give a metal moments that are too large, or that the real one lacks, and can choose the wrong order."], "caution": "The crystal's structure or ground state is in some doubt; see the notes after the results.", "structure": {"cell": {"a": 4.278, "b": 5.71, "c": 8.437}, "sites": [["Y", "4i", 0, 0, 0.2953], ["Co", "4g", 0, 0.3072, 0], ["In", "2b", 0, 0.5, 0.5]], "relaxed_in": "r²SCAN", "starting_structure": "a guess, made by putting other elements into another crystal's structure, and relaxing or resizing it with learned potentials"}, "values": {"filled_shells": {"Y 4d": {"electrons_per_atom": 2.1, "centre_eV": -1.84, "lower_mark_eV": -4.6, "upper_mark_eV": -0.4}, "Co 3d": {"electrons_per_atom": 7.8, "centre_eV": -2.09, "lower_mark_eV": -3.4, "upper_mark_eV": -0.7}, "In 5s": {"electrons_per_atom": 1.2, "centre_eV": -5.96, "lower_mark_eV": -7.1, "upper_mark_eV": -2.5}, "In 5p": {"electrons_per_atom": 2.6, "centre_eV": -2.14, "lower_mark_eV": -4.3, "upper_mark_eV": -0.4}}, "states_at_the_fermi_level_per_eV_per_atom": 0.77, "mean_states_per_eV_per_atom_in_ranges_from_the_fermi_level": {"−1.5 to 0 eV": 1.07, "−0.3 to 0 eV": 0.72, "0 to 0.3 eV": 0.72, "0 to 1.5 eV": 0.82}, "shares_at_the_fermi_level_percent": {"Co 3d": 45, "Y 4d": 30, "In 5p": 13, "In 5s": 1, "the rest": 11}, "states_at_the_fermi_level_per_eV_per_atom_of_its_element": {"Y 4d": 0.58, "Co 3d": 0.86, "In 5s": 0.038, "In 5p": 0.51}}, "ground_state": {"method": "r²SCAN", "program": "our DFT code", "energy_above_hull_meV_per_atom": 98, "magnetic_order": "ferromagnetic", "kind_of_order_is_decided_in_this_method": false}, "notes_on_the_results": {"notes": ["Within 1.5 eV of the Fermi level the density of states, per eV and atom and averaged over about 0.1 eV, is highest (1.66) at the lower end of that range. Within 1.5 eV of the Fermi level it is lowest (0.53) at +0.45 eV.", "The remaining notes are on the crystal's structure and ground state.", "Another structure of this formula, one built by analogy with a form of Y₂Ni₂In, in space group Cmmm, lies 85 meV per atom below the crystal.", "The magnetic order is undecided, since the lowest states are too close to rank with confidence."]}, "run_times": {"this_property": ["Our DFT code, r²SCAN single point with density of states (5 atoms, 10×10×10 k-mesh, 19×19×19 k-mesh for the density of states, spin-polarised): 54 s on 16 vCPUs (AMD EPYC)."]}}